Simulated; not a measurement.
{"formula": "Ca2Ga2Al", "space_group": "C2/m", "property": "relaxed structure and formation energy", "method": {"name": "r²SCAN", "program": "dft", "known_error": "On alloys and other crystals with few anions or none in our tests, it missed measured formation enthalpies by 0.05 eV per atom and volumes by 1.5% on average. Its competing phases and elements may have used any of our builds. Put on one zero, their energies agreed within 0.13 meV per atom in nine of ten, but about one magnetic run in fifty ended in another state."}, "notes": ["A learned potential took the relaxation's first steps, and DFT finished it. No distortion of lower symmetry was looked for, except any that an order of spins or orbitals brings, so the crystal may be unstable against one.", "The hull is built from a list of measured and predicted phases of these elements, in the same method. Most of those were relaxed by a learned potential and then loosely by DFT, which in a few left the potential's cell as it was.", "The states at the Fermi level are averaged over about 0.1 eV.", "A label such as Ca1 counts that element's sites, in the structure's order.", "The formation energy is relative to fcc Ca, α-Ga and fcc Al.", "Our list of phases has no other structure of this formula, so none was compared."], "structure": {"cell": {"a": 11.083, "b": 4.414, "c": 10.876, "beta": 118.63}, "sites": [["Ca", "4i", 0.0009, 0, 0.3268], ["Ca", "4i", 0.1878, 0, 0.1057], ["Ga", "4i", 0.3631, 0, 0.4427], ["Ga", "4i", 0.4842, 0, 0.1135], ["Al", "4i", 0.281, 0, 0.6442]], "relaxed_in": "r²SCAN", "before_relaxation": {"source": "a calculated one from the Alexandria database", "space_group": "C2/m", "cell": {"a": 11.134, "b": 4.458, "c": 10.896, "beta": 118.47}, "sites": [["Ca", "4i", 0.0015, 0, 0.3273], ["Ca", "4i", 0.188, 0, 0.1058], ["Ga", "4i", 0.3617, 0, 0.4419], ["Ga", "4i", 0.4823, 0, 0.1139], ["Al", "4i", 0.2808, 0, 0.6452]]}}, "values": {"formation_energy_eV_per_atom": -0.509, "energy_above_hull_meV_per_atom": 4, "cohesive_energy_eV_per_atom": 3.2, "band_gap_eV": 0.0, "states_at_fermi_level_per_eV_per_atom": 0.4, "unenhanced_sommerfeld_coefficient_mJ_per_K2_per_mol_of_atoms": 0.95, "density_g_per_cm3": 3.51, "volume_Å3_per_atom": 23.35, "magnetic_order": "none", "dimensions_of_bonding": 3, "is_polar": false, "nearest_neighbours_Å": {"Ga–Al": 2.62, "Ga–Ga": 2.65, "Ca–Ga": 3.13}, "neighbours": {"Ca1": "7 Ga at 3.13 to 3.59 Å, 4 Al (2 at 3.18, 1 at 3.29 and 1 at 3.36 Å) and 4 Ca (1 at 3.78, 2 at 3.83 and 1 at 3.85 Å)", "Ca2": "6 Ga at 3.14 to 3.24 Å, 2 Al at 3.39 Å and 6 Ca at 3.67 to 3.89 Å", "Ga1": "3 Al (2 at 2.62 and 1 at 2.75 Å), 1 Ga at 2.67 Å and 5 Ca (2 at 3.13, 1 at 3.22 and 2 at 3.26 Å)", "Ga2": "1 Ga at 2.65 Å, 1 Al at 2.67 Å (Ga–Ga–Al 115°) and 7 Ca (4 at 3.14, 2 at 3.19 and 1 at 3.24 Å)", "Al": "4 Ga (2 at 2.62, 1 at 2.67 and 1 at 2.75 Å) and 6 Ca at 3.18 to 3.39 Å"}, "shortest_distances_of_other_pairs_Å": {"Al–Al": 3.62}, "lowest_mixture_of_other_formulas": [{"formula": "Ca3Ga3Al2", "space_group": "Cmcm", "share_of_atoms": 0.8, "formation_energy_eV_per_atom": -0.508, "structure_is_from": "Alexandria"}, {"formula": "CaGa", "space_group": "Cmcm", "share_of_atoms": 0.2, "formation_energy_eV_per_atom": -0.534, "structure_is_from": "the Materials Project"}], "energy_above_that_mixture_meV_per_atom": 4}, "notes_on_the_results": {"notes": ["The relaxed crystal is itself among the listed phases, one from Alexandria.", "No moments survive from a start with parallel spins."]}, "run_times": {"relaxation_and_ground_state": ["The learned potential PET-MAD, first guess at the structure, which DFT may not use (10 atoms): 18 s on 4 vCPUs (AMD EPYC).", "r²SCAN single point, 2 runs (10 atoms): 10 s (192 k-points, light settings) and 18 s (50 k-points, spin-polarised) on 4 vCPUs (AMD EPYC).", "r²SCAN single point, 2 runs (10 atoms): 10 s (450 k-points) and 10 s (192 k-points, spin-polarised, light settings) on 16 vCPUs (AMD EPYC).", "r²SCAN relaxation (10 atoms, 196 k-points, 5 steps): 13 s on 16 vCPUs (AMD EPYC).", "r²SCAN single point with band energies (10 atoms, 240 k-points, bands at 278 k-points): 18 s on 16 vCPUs (AMD EPYC).", "Together these used 17 vCPU-minutes."]}}